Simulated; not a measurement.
{"formula": "Sr5Ca3Mn7FeO24", "space_group": "Cm", "property": "orbital make-up of the electronic states", "method": {"name": "r²SCAN+U (U = 1.7 eV on Mn and 2.5 eV on Fe), with Löwdin's projections of the states", "program": "our DFT code", "known_error": "In our tests on eleven compounds of Cr to Ni, VASP's U, which acts on other orbitals than our DFT code's, gave the d states 1 to 9 points more of the valence edge, in one made the lowest empty state another band's, and moved the d states' centre up by up to 0.4 eV and the anion's p down by up to 0.6 in the five where those were compared, while another choice of orbitals often changes a share by 10 to 60% of itself."}, "notes": ["Our DFT code projects the states on free atoms' orbitals, made orthogonal by Löwdin's method, and our own script averages over energy, so counts and shares are approximate.", "A shell's centre is the mean energy of the middle 80% of its filled states, over all its element's atoms, and its marks are the means around their 10% and 90% points. Its count includes its share of the bonds, so a formally empty shell has one too.", "What a shell has below the lowest energy that is counted, as in the 2s bands of N, O and F, is left out, so its count can be short.", "Energies are from the Fermi level, and states are counted down to −12 eV. A shell may have gaps between its marks, so its centre is a mean and needn't be a level. Weight in a distant band can pull a mark far out, and the centre too.", "The U lowers the filled states of the shell that it acts on and raises the empty ones, so these figures depend on its size.", "Densities of states are of both spins, and are converged to about 5%, except beside narrow peaks and in dips. Those at the Fermi level are averaged over about 0.1 eV, so beside a steep edge they take in its tail.", "The rest of the states lies in shells that aren't named, such as most elements' outer s, or in no orbital, as between the atoms. Most metals' empty p shells aren't projected on, so their neighbours' counts and shares take in part of that weight.", "The empty d shells of Sr and Ca are projected on for the shares, and not for the counts.", "The d shells of Sr and Ca are wide enough to take in part of the neighbours' states, so their weight at the Fermi level can be too high.", "The remaining notes are on the crystal's structure and ground state.", "r²SCAN+U can choose the wrong magnetic order, or give one to a crystal that really has none."], "caution": "The crystal's structure or ground state is in some doubt; see the notes after the results.", "structure": {"cell": {"a": 10.755, "b": 10.678, "c": 7.537, "beta": 90}, "sites": [["Sr", "2a", 0.0008, 0, 0], ["Sr", "2a", 0.0001, 0, 0.4998], ["Sr", "2a", 0.5, 0, 0], ["Sr", "4b", 0.2483, 0.2508, 0.0001], ["Ca", "2a", 0.4973, 0, 0.4992], ["Ca", "4b", 0.2497, 0.2497, 0.4996], ["Mn", "2a", 0.2501, 0, 0.2529], ["Mn", "2a", 0.7478, 0, 0.2531], ["Mn", "2a", 0.7477, 0, 0.7467], ["Mn", "4b", 0.4997, 0.249, 0.2531], ["Mn", "4b", 0.4996, 0.2489, 0.747], ["Fe", "2a", 0.25, 0, 0.747], ["O", "2a", 0.2675, 0, 0.0009], ["O", "2a", 0.2306, 0, 0.4985], ["O", "2a", 0.7202, 0, 0.4999], ["O", "2a", 0.7695, 0, 0], ["O", "4b", 0.124, 0.1259, 0.7649], ["O", "4b", 0.1234, 0.3756, 0.2295], ["O", "4b", 0.1235, 0.3756, 0.77], ["O", "4b", 0.1245, 0.1254, 0.2337], ["O", "4b", 0.3709, 0.3721, 0.2786], ["O", "4b", 0.3708, 0.3722, 0.7215], ["O", "4b", 0.375, 0.1247, 0.2801], ["O", "4b", 0.3756, 0.1252, 0.7194], ["O", "4b", 0.5273, 0.2461, 0.4994], ["O", "4b", 0.4802, 0.2508, 0.0001]], "relaxed_in": "r²SCAN+U (U = 1.7 eV on Mn and 2.5 eV on Fe)", "starting_structure": "a calculated one from the Materials Project"}, "values": {"filled_shells": {"Mn 3d": {"electrons_per_atom": 4.8, "centre_eV": -4.22, "lower_mark_eV": -5.6, "upper_mark_eV": -1.2}, "Fe 3d": {"electrons_per_atom": 5.6, "centre_eV": -5.75, "lower_mark_eV": -6.9, "upper_mark_eV": -1.8}, "O 2p": {"electrons_per_atom": 5.1, "centre_eV": -2.49, "lower_mark_eV": -5.3, "upper_mark_eV": -0.6}}, "states_at_the_fermi_level_per_eV_per_atom": 0.056, "mean_states_per_eV_per_atom_in_ranges_from_the_fermi_level": {"−1.5 to 0 eV": 0.91, "−0.3 to 0 eV": 0.27, "0 to 0.3 eV": 0.036, "0 to 1.5 eV": 0.044}, "shares_at_the_fermi_level_percent": {"O 2p": 82, "Fe 3d": 8, "Mn 3d": 6, "Sr 4d": 1, "Ca 3d": 1, "the rest": 3}, "states_at_the_fermi_level_per_eV_per_atom_of_its_element": {"Sr 4d": 0.004, "Ca 3d": 0.004, "Mn 3d": 0.02, "Fe 3d": 0.17, "O 2p": 0.076}}, "ground_state": {"method": "r²SCAN+U", "program": "our DFT code", "energy_above_hull_meV_per_atom": 43, "magnetic_order": "ferrimagnetic"}, "notes_on_the_results": {"notes": ["Within 1.5 eV of the Fermi level the density of states, per eV and atom and averaged over about 0.1 eV, is highest (1.30) at −1.10 eV. It stays above half of that from −1.78 to −0.33 eV, which reaches beyond those 1.5 eV. Within 1.5 eV of the Fermi level it is lowest (0.004) at +0.90 eV.", "The remaining notes are on the crystal's structure and ground state.", "The electrons with a U may settle in several states, and this is the lowest that a search found in this cell.", "The crystal comes out as a metal with its U, which suits insulators: a U favours moments, and an order of charges or orbitals that would open a gap can be missed."]}, "run_times": {"this_property": ["Our DFT code, r²SCAN+U single point with density of states, 2 runs (40 atoms, 5×5×5 k-mesh, 9×9×9 k-mesh for the density of states, spin-polarised): 9.3 to 26 min each on 16 vCPUs.", "Of these, the runs added for the analysis of the shells (methods run: r²SCAN+U) used 2.5 vCPU-hours.", "Of these, the runs added for the analysis of the Fermi level (methods run: r²SCAN+U) used 7.0 vCPU-hours.", "A calculation may also rest on runs that weren't added for it."]}}